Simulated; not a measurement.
{"formula": "Mn5SnBr12", "space_group": "C2/m", "property": "refractive index and optical absorption", "method": {"name": "r²SCAN+U+rVV10 by independent particles, moved to HSE06's gap, without excitons, local fields, phonons or spin–orbit coupling", "program": "dft", "known_error": "We have no test on magnets, and in our tests on 54 other crystals with direct gaps over 1.2 eV, it missed the refractive index measured below the gap by 3% on average."}, "notes": ["In a magnet one shift for all transitions is crude, and those within an ion's own shell, which colour many such crystals, are missing. Local fields would lower the index and the absorption most for light polarised perpendicular to its layers. In our tests on four layered semiconductors, that index less the one within the layers was 0.2 to 0.6 too high, so a large birefringence may be half the real one, and a small one many times too small or of the wrong sign.", "The onsets share the error of HSE06's gap. We have no test on such magnets, and in our tests on 44 magnetic insulators of 3d metals HSE06 missed the measured gap by 0.7 eV on average.", "Coordinates of k are in the reciprocal axes of the conventional cell.", "The remaining notes are on the crystal's structure and ground state.", "In our tests on five chlorides and bromides, the gap in r²SCAN with a U was up to 1.5 eV too narrow.", "r²SCAN+U+rVV10 can choose the wrong magnetic order, or give one to a crystal that really has none."], "caution": "The crystal's structure or ground state is in some doubt; see the notes after the results.", "values": {"refractive_index_at_long_wavelengths": 2.03, "electronic_permittivity": 4.13, "refractive_index_at_589_nm": 2.1, "refractive_index_at_589_nm_by_polarisation": {"perpendicular to the ab plane": 2.05, "along b": 2.13, "along a": 2.13}, "birefringence_at_long_wavelengths": 0.063, "birefringence_at_589_nm": 0.073, "abbe_number": 21, "onset_of_direct_absorption_at_1_per_μm_eV": 3.9, "onset_above_band_gap_eV": 0.43, "onset_of_direct_absorption_at_10_per_μm_eV": 4.41, "direct_absorption_at_589_nm_per_μm": 0, "efficiency_of_an_ideal_solar_cell_0.5_μm_thick_by_direct_absorption_percent": 0.2}, "structure": {"cell": {"a": 6.822, "b": 11.816, "c": 12.721, "beta": 100.3}, "sites": [["Mn", "2a", 0, 0, 0], ["Mn", "4g", 0, 0.3337, 0], ["Mn", "4h", 0, 0.1667, 0.5], ["Sn", "2d", 0, 0.5, 0.5], ["Br", "4i", 0.179, 0, 0.6269], ["Br", "4i", 0.3737, 0, 0.1198], ["Br", "8j", 0.1276, 0.1664, 0.8821], ["Br", "8j", 0.224, 0.3183, 0.627]], "relaxed_in": "r²SCAN+U+rVV10 (U = 1.7 eV on Mn)", "starting_structure": "a calculated one from the Alexandria database"}, "ground_state": {"method": "r²SCAN+U+rVV10", "program": "dft", "energy_above_hull_meV_per_atom": 17, "magnetic_order": "ferrimagnetic", "kind_of_order_is_decided_in_this_method": false}, "notes_on_the_results": {"notes": ["Every transition is moved up by 0.52 eV, which makes the least direct gap 3.68 eV, as in HSE06. The band gap in HSE06 is 3.47 eV, and without phonons nothing is absorbed between the two. The calculated cell is nearly 3 copies of a smaller one, whose bands it folds together, so the least direct gap here may be an indirect gap of that smaller cell.", "The transition across r²SCAN+U+rVV10's least direct gap, at the zone-boundary point k = (0, 1, 0.5) in this cell's folded zone, is weak: its Kane energy 2|p|²/m is 0.02 eV, as a mean over polarisations. The first transition at that point whose mean Kane energy is 1 eV or more lies 0.97 eV higher.", "Some polarisation reaches 1 per μm at 3.84 eV, and at 4.09 eV all of them do, a spread of 0.25 eV. The first polarisation lies perpendicular to the ab plane and the last along b, 90° apart.", "Up to 11 eV, the mean ε₂, smoothed by 0.1 eV, has peaks of 3.9 at 4.7 eV, 5.9 at 6.2 eV, 5.7 at 7.4 eV and 4.8 at 8.6 eV.", "The remaining notes are on the crystal's structure and ground state.", "The magnetic order is undecided, since the lowest states are too close to rank with confidence."]}, "run_times": {"this_property": ["HSE06 single point with band energies (18 atoms, 18 k-points, bands at 5 k-points, spin-polarised): 56 s on 16 vCPUs (Intel Xeon).", "r²SCAN+U+rVV10 single point with independent-particle optics (18 atoms, 96 k-points, 24-point k-mesh for the optics, 204 bands, k·p interpolation between the k-points, spin-polarised): 43 s on 16 vCPUs (AMD EPYC).", "r²SCAN+U+rVV10 single point with independent-particle optics (18 atoms, 96 k-points, 1 k-point for the optics, 64 empty bands, spin-polarised): 90 s on 16 vCPUs (Intel Xeon).", "Together these used 50 vCPU-minutes."]}}